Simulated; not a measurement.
{"formula": "SnSbSe", "space_group": "R-3m", "property": "Mössbauer parameters", "of": {"nucleus": "121Sb"}, "method": {"name": "r²SCAN+rVV10", "program": "dft", "known_error": "In our tests its isomer shifts missed 16 measured ones by 0.5 mm/s on average, and its quadrupole couplings missed 83 measured ones of various elements, three of them Sb's, by 10% in the median."}, "notes": ["The parameters are for atoms at rest. Velocities are for the γ ray of 37.13 keV. The coupling is eQVzz, for the ground level's tabulated quadrupole moment Q of −543 mb (Stone, IAEA, INDC(NDS)-0833, 2021).", "The isomer shift is against InSb, from the density at the nucleus by a straight line that is fitted to the measured shifts of 16 sites. In our tests that line put InSb itself at +0.47 mm/s, and not at zero. How well it ranks similar crystals hasn't been tested.", "Spin–orbit coupling is left out, which can move the gradients at and beside Sn and Sb. In our tests it moved some heavy elements' by next to nothing, and Bi's in Bi₂Se₃ by over half.", "The remaining notes are on the crystal's structure and ground state.", "The ground state's two gaps alone don't show whether spin–orbit coupling has inverted the bands."], "caution": "The crystal's structure or ground state is in some doubt; see the notes after the results.", "values": {"sites": {"Sb": {"isomer_shift_mm_per_s": -1.96, "quadrupole_coupling_mm_per_s": 2.81, "Vzz_1e21_V_per_m2": -6.42, "asymmetry": 0, "Vzz_axis": "along c"}}}, "structure": {"cell": {"a": 4.16, "c": 35.794}, "sites": [["Sn", "6c", 0, 0, 0.0863], ["Sb", "6c", 0, 0, 0.3555], ["Se", "6c", 0, 0, 0.2092]], "relaxed_in": "r²SCAN+rVV10", "starting_structure": "a calculated one from the Alexandria database"}, "ground_state": {"method": "r²SCAN+rVV10", "program": "dft", "energy_above_hull_meV_per_atom": 57, "magnetic_order": "none"}, "notes_on_the_results": {"notes": ["By Löwdin's projections, Sb's valence shell holds 1.72 s and 3.21 p electrons, of which the p orbital along the axis of Vzz holds 1.12 electrons, and the two across it 1.04 each on average. These counts move charge from anions to cations, so they compare only between sites with like neighbours, and to about 0.03 electron. In our tests an imbalance of under 0.2 electron followed the gradient poorly. In a few test crystals an s electron was worth about −19 mm/s of shift, and a p electron +1.", "The remaining notes are on the crystal's structure and ground state.", "In r²SCAN+rVV10, a gap as narrow as this crystal's is often half the real one, or less."]}, "run_times": {"this_property": ["r²SCAN+rVV10 single point with electric field gradients (6 atoms, 338 k-points): 15 s on 4 vCPUs (AMD EPYC).", "r²SCAN+rVV10 single point (6 atoms, 338 k-points): 21 s on 4 vCPUs (AMD EPYC).", "Together these used 2.4 vCPU-minutes."]}}